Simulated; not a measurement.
{"formula": "Sr2Ni2GeN", "space_group": "Immm", "property": "plasma frequency and Fermi velocity", "method": {"name": "r²SCAN", "program": "The DFT code and BoltzTraP2 26.3.1", "known_error": "In our tests on 28 metals, its plasma frequencies missed the measured ones by 13% in the median and were mostly too high, most of all in the magnets Fe and FeSn, at 1.7 and 2.6 times the measured."}, "notes": ["BoltzTraP2 interpolated the bands from 298 irreducible k-points. The sums over the Fermi surface are at 300 K, without spin–orbit coupling. The plasma frequency is Drude's, unscreened. All electrons are taken to have one mean free path λ, which isn't calculated. Correlations that make electrons heavier are left out.", "These are the figures of the magnetic order that is given, and can change much with that order."], "caution": "The crystal's structure or ground state is in some doubt; see the notes after the results.", "structure": {"cell": {"a": 4.017, "b": 6.123, "c": 9.337}, "sites": [["Sr", "4i", 0, 0, 0.316], ["Ni", "4g", 0, 0.2064, 0], ["Ge", "2b", 0, 0.5, 0.5], ["N", "2d", 0.5, 0, 0.5]], "relaxed_in": "r²SCAN", "starting_structure": "a calculated one, made by putting other elements into a structure from the Materials Project or the Crystallography Open Database and relaxing it with the learned potential PET-OMat"}, "values": {"plasma_frequency_eV": 3.35, "rms_fermi_velocity_1e5_m_per_s": 4.05, "resistivity_times_mean_free_path_1e-16_ohm_m2": 21.5, "lowest_plasma_frequency_eV": 1.11, "highest_plasma_frequency_eV": 4.92, "resistivity_times_mean_free_path_along_best_axis_1e-16_ohm_m2": 12.0, "resistivity_times_mean_free_path_along_worst_axis_1e-16_ohm_m2": 94.6, "spin_polarisation_of_current_percent": 21}, "ground_state": {"method": "r²SCAN", "program": "dft", "energy_above_hull_meV_per_atom": 6, "magnetic_order": "ferromagnetic", "kind_of_order_is_decided_in_this_method": false}, "notes_on_the_results": {"notes": ["The plasma frequency is 4.92 eV along a, 2.88 along b and 1.11 along c, with a root mean square of 3.35.", "The resistivity times λ is 12.0 × 10⁻¹⁶ Ω m² along a, 21.9 along b and 94.6 along c, with a harmonic mean of 21.5.", "The mean plasma frequency is 2.61 eV for the majority spin and 2.10 eV for the minority spin, which add in squares. In these sums the two spins have 0.12 and 0.38 states per eV and atom, with root-mean-square velocities of 6.41 and 2.92 × 10⁵ m/s. With one relaxation time, the current's spin polarisation is 21%, in favour of the majority spin.", "The remaining notes are on the crystal's structure and ground state.", "The magnetic order is undecided, since the lowest states are too close to rank with confidence. DFT often gives a metal weak moments that the real one lacks, so this one's may not be real."]}, "run_times": {"this_property": ["r²SCAN single point with band energies, 3 runs (6 atoms, 768 k-points, spin-polarised): from 12 s (bands at 112 k-points) to 22 s (bands at 320 k-points) on 16 vCPUs (AMD EPYC), summing to 54 s.", "BoltzTraP2, band interpolation and Boltzmann transport, 2 runs (6 atoms): 8 s (9 bands, 298 irreducible k-points) and 9 s (8 bands, 112 irreducible k-points) on 4 vCPUs (AMD EPYC).", "Together these used 16 vCPU-minutes."]}}